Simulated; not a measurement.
{"kind": "the pinning of a ferroelectric domain wall by a point defect", "material": "Hf₀.₅Zr₀.₅O₂ (ordered, in planes that alternate along a)", "phase": "the polar orthorhombic phase (Pca2₁), with its long axis a, its polar and spacer layers of oxygen stacked along b, and its polar axis c. Its non-polar parent is taken as the cubic fluorite", "condition": "on its own relaxed lattice", "wall": "head-to-tail 90° wall on (011), a twin that exchanges b and c, by the operation (a,c,b)", "domains": "B is A under the operation (a,c,b) about a cation's site of the cubic fluorite. The tetragonal pattern is the oxygen columns' alternating shift along a.", "route": "As the wall moves, each oxygen stays within its own tetrahedron of cations.", "defect": "a vacancy of O, neutral", "site": "at (0.25, 0.75, 0.75) of the non-polar parent's cell. The oxygen's site has 3 cation neighbours in A and 3 in B", "method": "Plane-wave PAW DFT at 0 K, with no applied field and no zero-point energy, in our DFT code, whose builds are named with the runs below. The main method is r²SCAN+rVV10, on whose forces the structures were relaxed. The periodic cell has 264 sites and two walls, and is 39 Å long. Its vectors are held at the clean cell's, midway through a step. The defect repeats every 8.9 Å along the wall, one to 75 Å², and every energy is for that area. One wall was put at 4 places, 3.6 Å apart. At each, the defect began on its own site, wherever the switching had carried that, and its diffusion wasn't searched. Deep in a domain the defect lies 11.0 Å or more from either wall. Each time DFT relaxed it, the learned potential PET-MAD then relaxed 11 shaken copies, and DFT tried the lowest other forms that it found, and those from the wall's other places, if any. PET-MAD also relaxed up to 23 starts each time with one nearby oxygen moved by about 1 Å. DFT tried up to three low forms from those, and any like forms from the other places, short of a hop, which lowered none of the structures. Switching carries the defect along, and a wall that leaves it behind wasn't calculated. A wall's stated distance leaves out any slide or lean of under a fifth of a step. At its lowest place, the host's moves and any empty site count from a clean cell whose wall lies only about there, which can shift them by 0.1 Å or more. A climbing elastic band joins each place to the next. It began on the clean wall's path, and on another too where PET-MAD found a lower one from other orders of the moving rows. The values in r²SCAN, PBEsol, LDA and HSE06 are single points on the main method's structures, stretched to each one's own lattice, which tend to agree better than separate relaxations would. Our DFT code's energies are on a shifted 2×2×1 k-mesh, at a cutoff of 540 eV (510 in HSE06). Its search for lower electronic states was on for each of those points. They began as closed shells, and all of the main method's were also tested with spin.", "numerical_checks": "For 55 cases in AlN, GaN and ZnO, a cell of 1.5 or 2 times the area, with longer columns, changed 54 bindings by 0.012 eV on average (7% of their mean size, and 0.15 eV at most, though some under 0.04 eV rose by half or more), and one by 0.22 eV, or 46% (GaN's N vacancy with a charge of +3, which took another form in the wider cell). But the barrier through the defect, less the clean wall's, fell in 46 of the 47 that have one, on average by about 100% of its mean size, and in nine enough to change its sign. For three defects in PbTiO₃, at 2.25 times the area, those two changes were 27% and 87%. For six at HfO₂'s Pbca wall, at twice the area, they were 7% and 104%, and for a charged vacancy the second changed sign. At another of HfO₂'s (010) walls three bindings fell by 8 to 38%, most for a charged vacancy that had held the wall partway through a step. So barriers, and such bindings, hold only for the cell that is named. Other walls of fluorites, and the niobates, hadn't been compared so. In 16 cases VASP's bindings on the same structures differed by 4% on average. Three times as many shaken copies changed none of 15 defects in AlN, HfO₂ and PbTiO₃ by over 1 meV, but shakes can miss a lower form altogether. Only fluorites can have had such starts, and the method says if they did. ", "series": ["The head-to-tail 90° wall on (011), a twin that exchanges b and c, by the operation (a,c,b), moving so that each oxygen stays within its own tetrahedron of cations, in Hf₀.₅Zr₀.₅O₂ (ordered, in planes that alternate along a), on its own relaxed lattice, with a defect at (0.25, 0.75, 0.75) of the non-polar parent's cell, in a supercell of 264 sites, changing the defect", "The head-to-tail 90° wall on (011), a twin that exchanges b and c, by the operation (a,c,b), moving so that each oxygen stays within its own tetrahedron of cations, with a vacancy of O, neutral, at (0.25, 0.75, 0.75) of the non-polar parent's cell, in a supercell of 264 sites, changing the crystal"], "lab_check": "No measured wall energy, barrier or binding energy was found for HfO₂ or ZrO₂, so these values are unchecked. Of the first twelve 180° walls calculated in Hf₀.₅Zr₀.₅O₂, the main method's lowest is the one that is locally Pbca, which is the one that has been imaged (PMC8814215). That is a weak test, since earlier calculations agree. A preprint's line scans find more La at two of HfO₂'s walls than in the domains (arXiv:2603.15041), and our mark, set beforehand, was that La paired with a vacancy binds by over 0.05 eV at more than half of the walls. It does so at four of the six that were calculated, one of them by only 0.07 eV, and the other two give no binding, since the vacancy hops. That too is weak, as it tests only a sign, and our rule for telling a hop was settled after those runs.", "doubts": ["Some of these results are doubtful; see the notes after them."], "frame": "The wall lies in the xy plane, with the domain A above it and B below, and a step moves it upwards, so that B grows. From the non-polar parent, A's cations are shifted against its anions towards +x, and B's towards −x, and at a 90° wall both towards +z as well. A row is a line of atoms along x.", "meanings": "The binding energy is how far the lowest of the wall's places lies below the defect deep in the domain that it prefers. It's about zero or negative for a defect that repels the wall. It's counted from the named site, and another may be far lower even in a domain. The highest climb is the largest rise from any place to a later one as the wall passes, where steps beyond those calculated are taken to have the clean barrier.", "binding_energy_eV": {"r²SCAN+rVV10": 0.257, "r²SCAN": 0.249, "PBEsol": 0.251, "LDA": 0.256, "HSE06": 0.251}, "energy_deep_in_B_less_that_deep_in_A_eV": {"r²SCAN+rVV10": 0.001, "r²SCAN": 0.0, "PBEsol": 0.001, "LDA": 0.002, "HSE06": -0.002}, "clean_wall's_barrier_eV": {"r²SCAN+rVV10": 0.067, "r²SCAN": 0.054, "PBEsol": 0.068, "LDA": 0.088, "HSE06": 0.041}, "highest_climb_to_pass_the_defect_upwards_and_downwards_eV": {"r²SCAN+rVV10": [0.324, 0.324], "r²SCAN": [0.304, 0.304], "PBEsol": [0.321, 0.32], "LDA": [0.347, 0.345], "HSE06": [0.291, 0.294]}, "agreement": "The methods agree on the sign of the defect's binding energy to the wall, and span 3% of the largest value. The methods agree on the sign of the highest climb to pass the defect, in the harder direction, less the clean wall's barrier, and span 3% of the largest value.", "as_the_wall_passes": {"states": ["defect deep in A", "wall 0.3 Å below the defect", "top of band 1", "wall 6.8 Å above the defect", "defect deep in B"], "energies_eV": {"r²SCAN+rVV10": [0.0, -0.257, 0.032, -0.009, 0.001], "r²SCAN": [0.0, -0.25, 0.019, -0.01, 0.0], "PBEsol": [0.0, -0.251, 0.038, -0.008, 0.001], "LDA": [0.0, -0.256, 0.06, -0.006, 0.002], "HSE06": [0.0, -0.253, 0.005, -0.009, -0.002]}}, "in_r²SCAN+rVV10": {"clean_wall_energy_mJ_per_m2": 290, "single_domain": {"lattice_Å": {"a": 5.251, "b": 5.039, "c": 5.063}, "change_of_polarisation_as_the_wall_passes_by_Berry_phases_µC_per_cm2": 76.5}, "deep_in_A": {"a vacancy of O": {"distances_of_the_nearest_counter_ions_from_the_empty_site_Å": [2.01, 2.15, 2.15, 3.21]}, "furthest_move_of_a_host_atom": "O, by 0.08 Å"}, "deep_in_B": {"a vacancy of O": {"distances_of_the_nearest_counter_ions_from_the_empty_site_Å": [2.01, 2.15, 2.16, 3.21]}, "furthest_move_of_a_host_atom": "O, by 0.08 Å"}, "at_the_lowest_of_the_wall's_places": {"a vacancy of O": {"distances_of_the_nearest_counter_ions_from_the_empty_site_Å": [2.01, 2.06, 2.38, 2.69]}, "furthest_move_of_a_host_atom": "O, by 0.11 Å"}}, "from_the_last_filled_level_to_the_first_empty_one_on_the_k-mesh_deep_in_A_deep_in_B_and_at_the_lowest_place_eV": {"r²SCAN+rVV10": [1.56, 1.57, 1.52], "HSE06": [2.16, 2.16, 2.12], "with_the_walls_and_no_defect": {"r²SCAN+rVV10": 4.63, "HSE06": 5.75}}, "structure_in_r²SCAN+rVV10": {"about": "The atoms within 3.9 Å of the defect at the lowest of the wall's places, in Å from it.", "atoms": ["Hf -0.157 -0.984 -1.746", "Hf 0.156 -0.667 1.940", "Zr -1.689 1.673 0.143", "O -1.719 0.579 -1.634", "O 1.415 1.013 1.803", "O 0.067 2.501 -0.507", "O -1.660 0.616 1.939", "Zr 1.933 1.866 0.047", "O 0.058 -2.650 -0.456", "O 1.831 -1.617 1.374", "O -1.476 -1.986 1.718", "O 2.306 0.994 -1.860", "O 1.862 -1.654 -2.080", "O 0.090 0.326 -3.378", "O -1.918 -1.989 -1.989", "O -3.552 0.283 0.199", "O 3.604 0.284 0.204", "O 0.074 0.347 3.822", "Zr 1.920 -3.383 0.072"]}, "notes_on_the_results": {"doubts": ["At 2 of its places the flat wall was no minimum, and all or part of it moved with no barrier."]}, "run_times": ["r²SCAN+rVV10 relaxation of the unit cell in our DFT code, with starts or steps proposed by the learned potential PET-MAD, and its Berry phases (12 atoms): 67 s on 8 vCPUs (AMD EPYC).", "r²SCAN+rVV10 relaxations and elastic bands of a clean wall in our DFT code, with starts or steps proposed by the learned potential PET-MAD and a rough term for long-range fields (132 atoms): 2,234 s on 16 vCPUs (AMD EPYC).", "r²SCAN+rVV10 single points in our DFT code, with a search for lower electronic states, 3 runs (132 to 264 atoms): 2,261 to 11,707 s each on 16 vCPUs (Intel Xeon).", "r²SCAN+rVV10 relaxations and elastic bands of the clean wall in the defect's cell, in our DFT code, with starts or steps proposed by the learned potential PET-MAD (264 atoms): 5,645 s on 32 vCPUs (Intel Xeon).", "r²SCAN+rVV10 relaxations of the defect with the wall at one place, in our DFT code, with starts or steps proposed by the learned potential PET-MAD, 6 runs (263 atoms): 361 to 1,885 s each on 16 vCPUs (AMD EPYC, Intel Xeon).", "r²SCAN+rVV10 relaxations in our DFT code, where the defect's forms at the wall's places differed, from each other's (263 atoms): 3,712 s on 16 vCPUs (AMD EPYC).", "a search by the learned potential PET-MAD for forms of the defect with one anion moved far, and r²SCAN+rVV10 relaxations in our DFT code of any low ones, 6 runs (263 atoms): 225 to 1,378 s each on 16 vCPUs (AMD EPYC, Intel Xeon).", "r²SCAN+rVV10 elastic bands of one step of the wall, in our DFT code, with starts or steps proposed by the learned potential PET-MAD (263 atoms): 15,026 s on 16 vCPUs (Intel Xeon).", "r²SCAN relaxation of the unit cell in our DFT code, with starts or steps proposed by the learned potential PET-MAD, and its Berry phases (12 atoms): 382 s on 8 vCPUs (Intel Xeon).", "r²SCAN single points in our DFT code, with a search for lower electronic states, 2 runs (263 to 264 atoms): 1,920 to 3,050 s each on 16 vCPUs (AMD EPYC, Intel Xeon).", "PBEsol relaxation of the unit cell in our DFT code, with starts or steps proposed by the learned potential PET-MAD, and its Berry phases (12 atoms): 91 s on 8 vCPUs (AMD EPYC).", "PBEsol single points in our DFT code, with a search for lower electronic states, 2 runs (263 to 264 atoms): 416 to 791 s each on 16 vCPUs (AMD EPYC, Intel Xeon).", "LDA relaxation of the unit cell in our DFT code, with starts or steps proposed by the learned potential PET-MAD, and its Berry phases (12 atoms): 161 s on 8 vCPUs (Intel Xeon).", "LDA single points in our DFT code, with a search for lower electronic states, 2 runs (263 to 264 atoms): 626 to 632 s each on 16 vCPUs (AMD EPYC).", "HSE06 relaxation of the unit cell in our DFT code, with starts or steps proposed by the learned potential PET-MAD (12 atoms): 289 s on 8 vCPUs (Intel Xeon).", "HSE06 single points in our DFT code, with a search for lower electronic states (264 atoms): 8,632 s on 32 vCPUs (Intel Xeon).", "HSE06 single points in our DFT code, with a search for lower electronic states (263 atoms): 220 s on one H100."]}